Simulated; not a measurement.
{"formula": "CrCo5P", "space_group": "P4/mmm", "property": "optical response and colour of a metal", "method": {"name": "r²SCAN", "program": "dft", "known_error": "In our tests on 21 metals, its reflectance near 633 nm missed the measured one by 4 percentage points in the median, but by 19 to 28 in copper, TiN and AuAl₂, and in an earlier test by 38 in VN."}, "notes": ["The spectrum is that of independent particles, without local fields or spin–orbit coupling. The free electrons' damping isn't calculated, but taken as 0.1 eV. The transitions between bands are smeared by 0.1 eV, and their lifetimes, which would smooth peaks and dips, are left out.", "A reflectance is a flat surface's at normal incidence, and the colour is that of its mirror reflection in daylight. They and ε are means over polarisations. The film is free-standing and has that mean ε, and the sunlight is AM1.5G. The sphere is far smaller than the wavelength, and a value for a range is a mean over photon energy.", "These are the figures of the magnetic order that is given, and can change much with that order. The plasma energy and colour can be far off if the moments are false.", "The lowest plasmon is taken as the first energy at which ε₁ rises through zero with an ε₂ under 2, or under 5 if that zero is sharp. The strongest peak of energy loss can lie far higher. Over 8 eV ε₁ often grazes zero, so the plasmon can be many eV wide, and another zero could have counted. Its energy hasn't been tested against measurement.", "The remaining notes are on the crystal's structure and ground state.", "r²SCAN puts the magnetic metals Cr, Fe and Co too low in energy beside many of their compounds, so one that has been made can seem unstable, most of all where that element is among its competing phases.", "r²SCAN can give a metal moments that are too large, or that the real one lacks, and can choose the wrong order."], "caution": "The crystal's structure or ground state is in some doubt; see the notes after the results.", "values": {"unscreened_plasma_energy_of_free_electrons_eV": 3.35, "least_unscreened_plasma_energy_over_polarisations_eV": 3.01, "polarisation_of_plasmon_and_onset": "across c", "lowest_plasmon_eV": 18.89, "interband_onset_eV": null, "reflectance_percent": {"450 nm": 63, "550 nm": 64, "633 nm": 64, "650 nm": 63}, "permittivity_at_633_nm": {"ε1": -2.9, "ε2": 36}, "interband_ε2": {"0.5 eV": 68, "0.75 eV": 65, "1 eV": 49, "1.25 eV": 46, "1.5 eV": 39, "2 eV": 36, "3 eV": 17, "5 eV": 6.5}, "plasmonic_quality_−ε1/ε2_at_633_nm": 0.08, "colour_CIELAB": {"L*": 84, "a*": 0, "b*": 1, "C*": 1}, "sunlight_absorbed_by_an_opaque_piece_percent": 36, "daylight_through_a_10_nm_film_percent": 13, "width_of_hyperbolic_range_eV": 0.0, "absorption_of_a_small_sphere_in_water_um2_per_um3": {"400 to 700 nm": 11, "700 to 1350 nm": 3.3}, "mean_interband_ε2_from_800_to_2500_nm": 52}, "structure": {"cell": {"a": 3.589, "c": 5.978}, "sites": [["Cr", "1a", 0, 0, 0], ["Co", "1c", 0.5, 0.5, 0], ["Co", "4i", 0, 0.5, 0.2822], ["P", "1d", 0.5, 0.5, 0.5]], "relaxed_in": "r²SCAN", "starting_structure": "a calculated one from the Alexandria database"}, "ground_state": {"method": "r²SCAN", "program": "dft", "energy_above_hull_meV_per_atom": 226, "magnetic_order": "ferrimagnetic", "kind_of_order_is_decided_in_this_method": false}, "notes_on_the_results": {"notes": ["The free electrons' plasma energy is 3.35 eV (3.5 across c and 3.0 along c). The plasmon is given for light polarised across c, where the crystal conducts best. That polarisation's ε₁ first rises through zero at 0.62 eV, but with an ε₂ of 72 that is too damped to count as a plasmon. The lowest zero that is sharp, or has little loss, is the plasmon at 18.89 eV.", "For light polarised across c, the ε₂ of the transitions between bands is already over 1 at 0.3 eV, the lowest energy that is looked at, so no onset is given. A clear window, in which it stays under 1 just above the plasmon, is looked for only where the plasmon lies under 5 eV.", "At 633 nm, by axis, ε is −4.4 + 39i across c and 0.19 + 32i along c. Depending on the polarisation, it reflects 66% across c and 61% along c, a contrast of 5 points.", "The absorption of a small sphere of it in water has no strong, clear peak between 0.5 and 5 eV, but rises to 83 μm² per μm³ by 5 eV. The sphere's plasmon needs ε₁ near −3.5 and a small ε₂.", "From 0.35 eV to 0.61 eV, ε₁ is negative for one polarisation and positive for another, and that is the widest of several such stretches. But to count as hyperbolic it has to be larger in size than ε₂ in both, and no such range is 0.05 eV wide. Within that stretch it comes nearest at 0.43 eV, where ε is −27 + 100i across c and 17 + 66i along c.", "The remaining notes are on the crystal's structure and ground state.", "The magnetic order is undecided, since the lowest states are too close to rank with confidence."]}, "run_times": {"this_property": ["r²SCAN single point with independent-particle optics (7 atoms, 1,176 k-points, 294-point k-mesh for the optics, 110 bands, k·p interpolation between the k-points, spin-polarised): 95 s on 4 vCPUs (AMD EPYC)."]}}